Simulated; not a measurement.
{"formula": "SrY2Te4", "space_group": "P2/m", "property": "refractive index and optical absorption", "method": {"name": "r²SCAN+rVV10 by independent particles, moved to HSE06's gap, without excitons, local fields, phonons or spin–orbit coupling", "program": "dft", "known_error": "In our tests on 54 crystals with direct gaps over 1.2 eV, it missed the refractive index measured below the gap by 3% on average, while Abbe numbers were about a quarter too high, and absorption near the edge was often only half the measured."}, "notes": ["If p, d or f levels of Te form a band edge, spin–orbit coupling mixes them, which can brighten a weak or forbidden transition, though not one that parity forbids, and can shrink the spread between polarisations.", "The onsets share the error of HSE06's gap. In our tests on 150 semiconductors to which it gave 1 to 4 eV, HSE06 missed the measured gap by 0.3 eV on average, and was up to about 1 eV too narrow in ionic ones.", "The remaining notes are on the crystal's structure and ground state.", "Without spin–orbit coupling, a narrow gap in r²SCAN+rVV10 of a compound of Sb, Te, Hg or Tl can be too wide as well as too narrow.", "With spin–orbit coupling a gap in r²SCAN+rVV10 is usually too narrow, so it needn't be nearer the real one than the gap without."], "caution": "Some of these results are doubtful; see the notes after them.", "values": {"refractive_index_at_long_wavelengths": 2.63, "electronic_permittivity": 6.94, "refractive_index_at_589_nm": 3.04, "refractive_index_at_589_nm_by_polarisation": {"nearly perpendicular to the ab plane": 2.83, "along b": 3.08, "at 7° from a": 3.19}, "birefringence_at_long_wavelengths": 0.159, "birefringence_at_589_nm": 0.359, "abbe_number": null, "onset_of_direct_absorption_at_1_per_μm_eV": 2.52, "onset_above_band_gap_eV": 1.19, "onset_of_direct_absorption_at_10_per_μm_eV": 2.65, "direct_absorption_at_589_nm_per_μm": 0.11, "efficiency_of_an_ideal_solar_cell_0.5_μm_thick_by_direct_absorption_percent": 7.2}, "structure": {"cell": {"a": 7.536, "b": 4.436, "c": 7.993, "beta": 107.76}, "sites": [["Sr", "1a", 0, 0, 0], ["Y", "1f", 0, 0.5, 0.5], ["Y", "1g", 0.5, 0, 0.5], ["Te", "2m", 0.2447, 0, 0.7279], ["Te", "2n", 0.2644, 0.5, 0.2664]], "relaxed_in": "r²SCAN+rVV10", "starting_structure": "a calculated one, made by putting other elements into a structure from the Materials Project or the Crystallography Open Database and relaxing it with the learned potential PET-OMat"}, "ground_state": {"method": "r²SCAN+rVV10", "program": "dft", "energy_above_hull_meV_per_atom": 17, "magnetic_order": "none"}, "notes_on_the_results": {"notes": ["Every transition is moved up by 0.34 eV, which makes the least direct gap 1.33 eV, as in HSE06. That is also its band gap.", "The transition across r²SCAN+rVV10's least direct gap, at Γ, is weak: its Kane energy 2|p|²/m is 0.02 eV, as a mean over polarisations. The first transition at that point whose mean Kane energy is 1 eV or more lies 1.32 eV higher.", "Direct absorption that is under 1 per μm, but can still matter in a thick piece, begins at the least direct gap of 1.33 eV.", "Some polarisation reaches 1 per μm at 2.50 eV, and at 2.62 eV all of them do, a spread of 0.12 eV. The first polarisation lies at 7° from a and the last at 34° from c, 80° apart.", "Up to 8 eV, the mean ε₂, smoothed by 0.1 eV, has peaks of 11 at 3.1 eV and 9.6 at 5.6 eV.", "Light of 589 nm lies above the direct gap, so the index there is the real part of a complex one, which we haven't tested and which can change fast with the wavelength. The mean index rises by 0.7556 from 656 to 486 nm, for an Abbe number of 2.7, which doesn't count, since the crystal absorbs at or near those wavelengths.", "Sunlight (AM1.5G) offers 35.3 mA/cm² above the band gap of 1.33 eV, of which a film 500 nm thick on a mirror, with no reflection at its front, absorbs 7.9. With only the radiative loss of a perfect absorber with that gap, a film's efficiency would be 7.2%.", "Spin–orbit coupling, which is left out, narrows the least direct gap by 0.29 eV, and may move the onsets by as much. The absorption at 589 nm could then be much stronger.", "The remaining notes are on the crystal's structure and ground state.", "The crystal lies 17 meV per atom above another structure of this formula, one built by analogy with a form of BaY₂Te₄, in space group Pnma."]}, "run_times": {"this_property": ["HSE06 single point with band energies (7 atoms, 54 k-points, bands at 3 k-points): 17 s on 16 vCPUs (AMD EPYC).", "r²SCAN+rVV10 single point with independent-particle optics (7 atoms, 140 k-points, 70-point k-mesh for the optics, 107 bands, k·p interpolation between the k-points): 81 s on 4 vCPUs (AMD EPYC).", "r²SCAN+rVV10 single point with independent-particle optics (7 atoms, 140 k-points, 1 k-point for the optics, 28 empty bands): 34 s on 4 vCPUs (AMD EPYC).", "Together these used 12 vCPU-minutes."]}}